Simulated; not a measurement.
{"formula": "BaIrAl6", "space_group": "P4/mmm", "property": "relaxed structure and formation energy", "method": {"name": "r²SCAN", "program": "dft", "known_error": "On alloys and other crystals with few anions or none in our tests, it missed measured formation enthalpies by 0.05 eV per atom and volumes by 1.5% on average. Its competing phases and elements may have used any of our builds. Put on one zero, their energies agreed within 0.13 meV per atom in nine of ten, but about one magnetic run in fifty ended in another state."}, "notes": ["A learned potential took the relaxation's first steps, and DFT finished it. No distortion of lower symmetry was looked for, except any that an order of spins or orbitals brings, so the crystal may be unstable against one.", "The values with spin–orbit coupling rest on a further run, with no atom moved. All the others leave it out.", "The hull is built from a list of measured and predicted phases of these elements, in the same method. Most of those were relaxed by a learned potential and then loosely by DFT, which in a few left the potential's cell as it was.", "In our tests the cohesive energies of 22 transition metals missed by 0.4 eV per atom on average, and a compound carries its elements' errors in proportion.", "The states at the Fermi level are averaged over about 0.1 eV.", "A label such as Al1 counts that element's sites, in the structure's order.", "The formation energy is relative to bcc Ba, fcc Ir and fcc Al.", "Our list of phases has no other structure of this formula, so none was compared."], "values": {"formation_energy_eV_per_atom": -0.462, "energy_above_hull_meV_per_atom": 78, "cohesive_energy_eV_per_atom": 4.3, "band_gap_eV": 0.0, "states_at_fermi_level_per_eV_per_atom": 0.36, "unenhanced_sommerfeld_coefficient_mJ_per_K2_per_mol_of_atoms": 0.85, "density_g_per_cm3": 4.97, "volume_Å3_per_atom": 20.53, "magnetic_order": "none", "formation_energy_with_spin_orbit_eV_per_atom": -0.457, "band_gap_with_spin_orbit_eV": 0.0, "states_at_fermi_level_with_spin_orbit_per_eV_per_atom": 0.37, "dimensions_of_bonding": 3, "is_polar": false, "nearest_neighbours_Å": {"Ir–Al": 2.56, "Al–Al": 2.66, "Ba–Al": 3.36}, "neighbours": {"Ba": "16 Al (8 at 3.36 and 8 at 3.68 Å)", "Ir": "8 Al at 2.56 Å [cube]", "Al1": "5 Al (1 at 2.66 and 4 at 2.73 Å) and 4 Ba at 3.36 Å", "Al2": "2 Ir at 2.56 Å, 7 Al (1 at 2.69, 2 at 2.73 and 4 at 3.09 Å) and 2 Ba at 3.68 Å"}, "lowest_mixture_of_other_formulas": [{"formula": "BaIr2Al9", "space_group": "P6/mmm", "share_of_atoms": 0.75, "formation_energy_eV_per_atom": -0.625, "structure_is_by_analogy": true}, {"formula": "BaAl4", "space_group": "I4/mmm", "share_of_atoms": 0.163, "formation_energy_eV_per_atom": -0.28, "structure_is_from": "the Materials Project"}, {"formula": "Ba21Al40", "space_group": "P31m", "share_of_atoms": 0.087, "formation_energy_eV_per_atom": -0.298, "structure_is_from": "the Materials Project"}], "energy_above_that_mixture_meV_per_atom": 78}, "structure": {"cell": {"a": 4.366, "c": 8.619}, "sites": [["Ba", "1a", 0, 0, 0], ["Ir", "1b", 0, 0, 0.5], ["Al", "2h", 0.5, 0.5, 0.1545], ["Al", "4i", 0, 0.5, 0.3438]], "relaxed_in": "r²SCAN", "before_relaxation": {"source": "a calculated one from the Alexandria database", "space_group": "P4/mmm", "cell": {"a": 4.382, "c": 8.648}, "sites": [["Ba", "1a", 0, 0, 0], ["Ir", "1b", 0, 0, 0.5], ["Al", "2h", 0.5, 0.5, 0.1528], ["Al", "4i", 0, 0.5, 0.3423]]}}, "notes_on_the_results": {"notes": ["No moments survive from a start with parallel spins."]}, "run_times": {"relaxation_and_ground_state": ["The learned potential PET-MAD, first guess at the structure, which DFT may not use (8 atoms): 11 s on 4 vCPUs (Intel Xeon).", "r²SCAN single point, 4 runs (8 atoms): from 7 s (192 k-points, light settings) to 9 s (192 k-points, spin-polarised, light settings) on 4 vCPUs (AMD EPYC), summing to 33 s.", "r²SCAN relaxation (8 atoms, 216 k-points, 5 steps): 13 s on 4 vCPUs (AMD EPYC).", "r²SCAN single point with band energies (8 atoms, 294 k-points, bands at 144 k-points): 12 s on 4 vCPUs (AMD EPYC).", "r²SCAN single point with density of states (8 atoms, 128 k-points, 1,024-point k-mesh for the density of states): 12 s on 4 vCPUs (AMD EPYC).", "r²SCAN+SOC single point with density of states (8 atoms, 128 k-points, 1,024-point k-mesh for the density of states): 11 s on 16 vCPUs (AMD EPYC).", "Together these used 8.3 vCPU-minutes."]}}